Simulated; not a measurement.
{"formula": "Sr5V3O12F", "space_group": "P6_3/m", "property": "infrared spectrum", "method": {"name": "r²SCAN, from the harmonic vibrations at Γ and the Born charges", "program": "dft", "known_error": "In our tests of r²SCAN on 200 measured infrared and Raman lines of 41 crystals, half of the frequencies were within 1.6% and nine in ten within 7%, soft ones worst, but no intensity was compared with a measurement."}, "notes": ["By symmetry, the optical modes are 12Ag + 8E1g + 13E2g, seen in Raman spectra alone; 8Au + 12E1u, seen in infrared spectra alone; and 9Bg + 12Bu + 8E2u, seen in neither.", "Only a few kinds of bond are examined in naming a mode's motion, so it may also stretch others.", "The lines are at their harmonic, transverse frequencies. Stability away from Γ wasn't calculated. Intensities are areas, averaged over directions and for a mole of the formula as it's written. A relative one has the largest as 100, and is null where symmetry forbids the line. Brackets give the direction of the field that is absorbed. Only the main shares of the kinetic energy are given.", "The remaining notes are on the crystal's structure and ground state.", "In our tests on thirteen oxides of pentavalent V, the gap in r²SCAN was from 13% narrower than the measured one to 30% wider, and more often wider."], "structure": {"cell": {"a": 10.008, "c": 7.43}, "sites": [["Sr", "4f", "1/3", "2/3", 0.0011], ["Sr", "6h", 0.0097, 0.2494, 0.25], ["V", "6h", 0.3991, 0.3678, 0.25], ["O", "6h", 0.1656, 0.6825, 0.25], ["O", "6h", 0.5297, 0.1268, 0.25], ["O", "12i", 0.0918, 0.3411, 0.5675], ["F", "2a", 0, 0, 0.25]], "relaxed_in": "r²SCAN", "starting_structure": "a calculated one from the Materials Project"}, "values": {"infrared_active_lines": 20, "strongest_line_cm-1": 804, "its_intensity_km_per_mol": 5530, "total_intensity_km_per_mol": 12390, "highest_polar_longitudinal_frequency_cm-1": 916, "lines": [{"frequency_cm-1": 32, "symmetry": "E1g", "relative_intensity": null, "raman_active": true, "kinetic_energy": "Sr 48%, O 44%"}, {"frequency_cm-1": 65, "symmetry": "Bg", "relative_intensity": null, "raman_active": false, "kinetic_energy": "O 52%, Sr 33%"}, {"frequency_cm-1": 69, "symmetry": "E2g", "relative_intensity": null, "raman_active": true, "kinetic_energy": "Sr 71%, O 21%"}, {"frequency_cm-1": 70, "symmetry": "E1u (⊥ c)", "relative_intensity": 1, "raman_active": false, "kinetic_energy": "Sr 61%, O 25%"}, {"frequency_cm-1": 76, "symmetry": "Au (∥ c)", "relative_intensity": 0, "raman_active": false, "kinetic_energy": "F 54%, O 41%"}, {"frequency_cm-1": 83, "symmetry": "E2u", "relative_intensity": null, "raman_active": false, "kinetic_energy": "Sr 73%, O 25%"}, {"frequency_cm-1": 89, "symmetry": "E1g", "relative_intensity": null, "raman_active": true, "kinetic_energy": "Sr 74%, O 16%"}, {"frequency_cm-1": 92, "symmetry": "E2g", "relative_intensity": null, "raman_active": true, "kinetic_energy": "Sr 69%"}, {"frequency_cm-1": 103, "symmetry": "E2u", "relative_intensity": null, "raman_active": false, "kinetic_energy": "Sr 70%"}, {"frequency_cm-1": 107, "symmetry": "Ag", "relative_intensity": null, "raman_active": true, "kinetic_energy": "Sr 64%, O 19%, V 18%"}, {"frequency_cm-1": 114, "symmetry": "Bg", "relative_intensity": null, "raman_active": false, "kinetic_energy": "Sr 66%, O 19%"}, {"frequency_cm-1": 116, "symmetry": "Bu", "relative_intensity": null, "raman_active": false, "kinetic_energy": "Sr 58%, O 23%, V 19%"}, {"frequency_cm-1": 119, "symmetry": "Au (∥ c)", "relative_intensity": 0, "raman_active": false, "kinetic_energy": "Sr 85%"}, {"frequency_cm-1": 120, "symmetry": "Au (∥ c)", "relative_intensity": 0, "raman_active": false, "kinetic_energy": "O 51%, F 43%"}, {"frequency_cm-1": 128, "symmetry": "Bg", "relative_intensity": null, "raman_active": false, "kinetic_energy": "Sr 46%, F 36%, O 17%"}, {"frequency_cm-1": 128, "symmetry": "E2g", "relative_intensity": null, "raman_active": true, "kinetic_energy": "O 40%, Sr 39%, V 20%", "motion": "shifts VO₄ groups"}, {"frequency_cm-1": 129, "symmetry": "Ag", "relative_intensity": null, "raman_active": true, "kinetic_energy": "Sr 45%, O 35%, V 20%"}, {"frequency_cm-1": 138, "symmetry": "Bu", "relative_intensity": null, "raman_active": false, "kinetic_energy": "Sr 71%"}, {"frequency_cm-1": 139, "symmetry": "E1g", "relative_intensity": null, "raman_active": true, "kinetic_energy": "O 58%, Sr 41%", "motion": "turns VO₄ groups"}, {"frequency_cm-1": 143, "symmetry": "E1u (⊥ c)", "relative_intensity": 5, "raman_active": false, "kinetic_energy": "Sr 72%, O 17%"}, {"frequency_cm-1": 145, "symmetry": "Bu", "relative_intensity": null, "raman_active": false, "kinetic_energy": "Sr 51%, O 37%"}, {"frequency_cm-1": 148, "symmetry": "E1u (⊥ c)", "relative_intensity": 14, "raman_active": false, "kinetic_energy": "Sr 64%, O 25%"}, {"frequency_cm-1": 157, "symmetry": "E2g", "relative_intensity": null, "raman_active": true, "kinetic_energy": "Sr 58%, O 22%, V 19%"}, {"frequency_cm-1": 161, "symmetry": "Ag", "relative_intensity": null, "raman_active": true, "kinetic_energy": "O 37%, Sr 34%, V 28%", "motion": "shifts VO₄ groups"}, {"frequency_cm-1": 164, "symmetry": "Ag", "relative_intensity": null, "raman_active": true, "kinetic_energy": "Sr 92%"}, {"frequency_cm-1": 166, "symmetry": "E2u", "relative_intensity": null, "raman_active": false, "kinetic_energy": "O 65%, Sr 29%"}, {"frequency_cm-1": 172, "symmetry": "E1g", "relative_intensity": null, "raman_active": true, "kinetic_energy": "O 46%, Sr 27%, V 27%"}, {"frequency_cm-1": 176, "symmetry": "Bg", "relative_intensity": null, "raman_active": false, "kinetic_energy": "O 35%, F 31%, V 17%"}, {"frequency_cm-1": 178, "symmetry": "E2u", "relative_intensity": null, "raman_active": false, "kinetic_energy": "O 61%, V 23%, Sr 16%"}, {"frequency_cm-1": 179, "symmetry": "Bu", "relative_intensity": null, "raman_active": false, "kinetic_energy": "O 72%, Sr 21%"}, {"frequency_cm-1": 182, "symmetry": "E2g", "relative_intensity": null, "raman_active": true, "kinetic_energy": "O 54%, Sr 32%"}, {"frequency_cm-1": 187, "symmetry": "E1u (⊥ c)", "relative_intensity": 5, "raman_active": false, "kinetic_energy": "O 50%, V 30%, Sr 19%", "motion": "shifts VO₄ groups"}, {"frequency_cm-1": 190, "symmetry": "Au (∥ c)", "relative_intensity": 11, "raman_active": false, "kinetic_energy": "Sr 43%, O 31%, V 26%"}, {"frequency_cm-1": 197, "symmetry": "Bu", "relative_intensity": null, "raman_active": false, "kinetic_energy": "O 44%, V 38%, Sr 18%", "motion": "shifts VO₄ groups"}, {"frequency_cm-1": 198, "symmetry": "Bg", "relative_intensity": null, "raman_active": false, "kinetic_energy": "O 37%, V 31%, Sr 23%"}, {"frequency_cm-1": 201, "symmetry": "Ag", "relative_intensity": null, "raman_active": true, "kinetic_energy": "Sr 53%, O 29%, V 18%"}, {"frequency_cm-1": 203, "symmetry": "E2g", "relative_intensity": null, "raman_active": true, "kinetic_energy": "O 59%, V 20%, Sr 20%"}, {"frequency_cm-1": 203, "symmetry": "Bu", "relative_intensity": null, "raman_active": false, "kinetic_energy": "Sr 78%, O 19%"}, {"frequency_cm-1": 209, "symmetry": "Ag", "relative_intensity": null, "raman_active": true, "kinetic_energy": "O 89%", "motion": "turns VO₄ groups"}, {"frequency_cm-1": 217, "symmetry": "E1u (⊥ c)", "relative_intensity": 3, "raman_active": false, "kinetic_energy": "O 71%, Sr 22%", "motion": "turns VO₄ groups"}, {"frequency_cm-1": 239, "symmetry": "Bg", "relative_intensity": null, "raman_active": false, "kinetic_energy": "O 85%", "motion": "turns VO₄ groups"}, {"frequency_cm-1": 240, "symmetry": "E2u", "relative_intensity": null, "raman_active": false, "kinetic_energy": "O 85%", "motion": "turns VO₄ groups"}, {"frequency_cm-1": 248, "symmetry": "E1g", "relative_intensity": null, "raman_active": true, "kinetic_energy": "O 85%", "motion": "turns VO₄ groups"}, {"frequency_cm-1": 251, "symmetry": "Au (∥ c)", "relative_intensity": 0, "raman_active": false, "kinetic_energy": "O 91%", "motion": "turns VO₄ groups"}, {"frequency_cm-1": 272, "symmetry": "E2g", "relative_intensity": null, "raman_active": true, "kinetic_energy": "F 88%"}, {"frequency_cm-1": 279, "symmetry": "E1u (⊥ c)", "relative_intensity": 8, "raman_active": false, "kinetic_energy": "F 87%"}, {"frequency_cm-1": 340, "symmetry": "Bg", "relative_intensity": null, "raman_active": false, "kinetic_energy": "O 98%", "motion": "bends VO₄ groups"}, {"frequency_cm-1": 343, "symmetry": "E2u", "relative_intensity": null, "raman_active": false, "kinetic_energy": "O 98%", "motion": "bends VO₄ groups"}, {"frequency_cm-1": 346, "symmetry": "E1g", "relative_intensity": null, "raman_active": true, "kinetic_energy": "O 97%", "motion": "bends VO₄ groups"}, {"frequency_cm-1": 347, "symmetry": "Ag", "relative_intensity": null, "raman_active": true, "kinetic_energy": "O 88%", "motion": "bends VO₄ groups"}, {"frequency_cm-1": 355, "symmetry": "E1u (⊥ c)", "relative_intensity": 0, "raman_active": false, "kinetic_energy": "O 88%", "motion": "bends VO₄ groups"}, {"frequency_cm-1": 359, "symmetry": "E2g", "relative_intensity": null, "raman_active": true, "kinetic_energy": "O 97%", "motion": "bends VO₄ groups"}, {"frequency_cm-1": 361, "symmetry": "Au (∥ c)", "relative_intensity": 2, "raman_active": false, "kinetic_energy": "O 82%, V 18%", "motion": "bends VO₄ groups"}, {"frequency_cm-1": 365, "symmetry": "E2u", "relative_intensity": null, "raman_active": false, "kinetic_energy": "O 84%, V 15%", "motion": "bends VO₄ groups"}, {"frequency_cm-1": 365, "symmetry": "Bu", "relative_intensity": null, "raman_active": false, "kinetic_energy": "O 83%, V 17%", "motion": "bends VO₄ groups"}, {"frequency_cm-1": 387, "symmetry": "E1u (⊥ c)", "relative_intensity": 0, "raman_active": false, "kinetic_energy": "O 84%, V 15%", "motion": "bends VO₄ groups"}, {"frequency_cm-1": 390, "symmetry": "E2g", "relative_intensity": null, "raman_active": true, "kinetic_energy": "O 74%, V 23%", "motion": "bends VO₄ groups"}, {"frequency_cm-1": 390, "symmetry": "E1g", "relative_intensity": null, "raman_active": true, "kinetic_energy": "O 86%", "motion": "bends VO₄ groups"}, {"frequency_cm-1": 397, "symmetry": "Au (∥ c)", "relative_intensity": 2, "raman_active": false, "kinetic_energy": "O 98%", "motion": "bends VO₄ groups"}, {"frequency_cm-1": 399, "symmetry": "Ag", "relative_intensity": null, "raman_active": true, "kinetic_energy": "O 85%", "motion": "bends VO₄ groups"}, {"frequency_cm-1": 400, "symmetry": "Bu", "relative_intensity": null, "raman_active": false, "kinetic_energy": "O 91%", "motion": "bends VO₄ groups"}, {"frequency_cm-1": 404, "symmetry": "E1u (⊥ c)", "relative_intensity": 4, "raman_active": false, "kinetic_energy": "O 81%, V 19%", "motion": "bends VO₄ groups"}, {"frequency_cm-1": 405, "symmetry": "Bg", "relative_intensity": null, "raman_active": false, "kinetic_energy": "O 90%", "motion": "bends VO₄ groups"}, {"frequency_cm-1": 426, "symmetry": "Ag", "relative_intensity": null, "raman_active": true, "kinetic_energy": "O 82%, V 17%", "motion": "bends VO₄ groups"}, {"frequency_cm-1": 431, "symmetry": "Bu", "relative_intensity": null, "raman_active": false, "kinetic_energy": "O 82%, V 18%", "motion": "bends VO₄ groups"}, {"frequency_cm-1": 433, "symmetry": "E2g", "relative_intensity": null, "raman_active": true, "kinetic_energy": "O 85%", "motion": "bends VO₄ groups"}, {"frequency_cm-1": 804, "symmetry": "E1u (⊥ c)", "relative_intensity": 100, "raman_active": false, "kinetic_energy": "O 65%, V 35%", "motion": "stretches V–O antisymmetrically"}, {"frequency_cm-1": 813, "symmetry": "E2g", "relative_intensity": null, "raman_active": true, "kinetic_energy": "O 66%, V 34%", "motion": "stretches V–O antisymmetrically"}, {"frequency_cm-1": 822, "symmetry": "Au (∥ c)", "relative_intensity": 54, "raman_active": false, "kinetic_energy": "O 67%, V 33%", "motion": "stretches V–O antisymmetrically"}, {"frequency_cm-1": 822, "symmetry": "Bu", "relative_intensity": null, "raman_active": false, "kinetic_energy": "O 74%, V 26%", "motion": "stretches V–O antisymmetrically"}, {"frequency_cm-1": 827, "symmetry": "Ag", "relative_intensity": null, "raman_active": true, "kinetic_energy": "O 73%, V 27%", "motion": "stretches V–O antisymmetrically"}, {"frequency_cm-1": 834, "symmetry": "E2g", "relative_intensity": null, "raman_active": true, "kinetic_energy": "O 71%, V 29%", "motion": "stretches V–O antisymmetrically"}, {"frequency_cm-1": 834, "symmetry": "E1g", "relative_intensity": null, "raman_active": true, "kinetic_energy": "O 67%, V 33%", "motion": "stretches V–O antisymmetrically"}, {"frequency_cm-1": 845, "symmetry": "E2u", "relative_intensity": null, "raman_active": false, "kinetic_energy": "O 68%, V 32%", "motion": "stretches V–O antisymmetrically"}, {"frequency_cm-1": 853, "symmetry": "Ag", "relative_intensity": null, "raman_active": true, "kinetic_energy": "O 72%, V 27%", "motion": "stretches V–O antisymmetrically"}, {"frequency_cm-1": 859, "symmetry": "E1u (⊥ c)", "relative_intensity": 2, "raman_active": false, "kinetic_energy": "O 92%", "motion": "stretches V–O"}, {"frequency_cm-1": 863, "symmetry": "Bg", "relative_intensity": null, "raman_active": false, "kinetic_energy": "O 67%, V 33%", "motion": "stretches V–O antisymmetrically"}, {"frequency_cm-1": 872, "symmetry": "Bu", "relative_intensity": null, "raman_active": false, "kinetic_energy": "O 93%", "motion": "stretches V–O"}, {"frequency_cm-1": 873, "symmetry": "E2g", "relative_intensity": null, "raman_active": true, "kinetic_energy": "O 94%", "motion": "stretches V–O"}, {"frequency_cm-1": 876, "symmetry": "Ag", "relative_intensity": null, "raman_active": true, "kinetic_energy": "O 87%", "motion": "stretches V–O"}, {"frequency_cm-1": 884, "symmetry": "E1u (⊥ c)", "relative_intensity": 9, "raman_active": false, "kinetic_energy": "O 74%, V 26%", "motion": "stretches V–O antisymmetrically"}, {"frequency_cm-1": 907, "symmetry": "Bu", "relative_intensity": null, "raman_active": false, "kinetic_energy": "O 67%, V 33%", "motion": "stretches V–O antisymmetrically"}]}, "ground_state": {"method": "r²SCAN", "program": "dft", "energy_above_hull_meV_per_atom": 0, "magnetic_order": "none"}, "notes_on_the_results": {"notes": ["The Born charges, as means over directions and each element's atoms, are 2.60 for Sr, 3.27 for V, −1.79 for O and −1.35 for F. A line's dipole needn't follow from the mean Born charges, since their principal values run from −3.54 to −0.91 for O and from −1.67 to −0.71 for F."]}, "run_times": {"this_property": ["r²SCAN DFPT Γ-point phonons, permittivity and Born charges with their ground state (42 atoms, 3×3×3 k-mesh, further k-points of its own for the field's response): 3.0 min on 16 vCPUs (AMD EPYC)."]}}